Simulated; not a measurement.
{"film": "CuAl", "face": "η₂-CuAl(001)", "precursor": "[CuCl]3", "co_reactants": ["AlI3", "H2"], "about": "A calculated cycle of thermal atomic layer deposition (ALD), in growth on one face of the film itself, so it says nothing of nucleation on another material. Its values are calculated, and use a measurement only where they say so. The precursor and the process may never have been tried, and volatility wasn't calculated. * marks an adsorbed species, (g) a gas and (s) a solid. Formulas show which atoms are joined, and no multiple bonds.", "caveat": "In rev-vdW-DF2's tests of this slab with Cl, CO and an adatom, a finer k-mesh than the energies' moved an energy of adsorption by up to 0.02 eV (1.6%), a wider cell (where the site was the same) by 0.01 eV (1.1%), and more held layers by 0.05 eV (3.6%), where the percentages are of those energies' mean size. The film is taken to be this form of the crystal, though it may grow in another, or be amorphous.", "series": ["Thermal ALD on η₂-CuAl(001) with AlI3 and then H2, in which the metal's precursor changes", "Thermal ALD on η₂-CuAl(001) from [CuCl]3, in which the co-reactant changes", "Thermal ALD from [CuCl]3 and AlI3 and then H2, in which the film or its face changes"], "conditions": "[CuCl]3 at 10 Pa for 2 s, then AlI3 at 100 Pa for 10 s, then H2 at 100 Pa for 10 s, each followed by 5 s in vacuum. Single CuCl units are in equilibrium with larger molecules, which are taken to land as such units with no barrier. Single AlI3 units are in equilibrium with larger molecules, which are taken to land as such units with no barrier.", "method": {"slab": "The slab was cut from the crystal at rev-vdW-DF2's lattice (a = 12.064, b = 4.085, c = 6.914 Å), and is 11.3 Å thick, with its lowest 70% of atoms held and Al and Cu outermost. That cell is monoclinic, with β = 124.9°. In rev-vdW-DF2 it had the lowest surface energy of 43 endings of 6 low-index faces that aren't polar, each in its smallest cell, at chemical potentials midway between those of the film's equilibria with its two neighbouring solids.", "dft": "Plane-wave PAW DFT in our DFT code. Each adsorbed fragment and each step was calculated alone on a slab about 11 to 14 Å wide. Learned potentials proposed poses and paths, and rev-vdW-DF2 gave the structures and the adsorbates' harmonic vibrations. r²SCAN+rVV10, optB88-vdW and RPBE are single points on those. optB88-vdW is close kin to rev-vdW-DF2, so their agreement shows little. RPBE has no dispersion, and can leave a molecule unbound on those structures, which acts as a false barrier to its landing, so its kinetics means little for bulky precursors.", "network": "The steps were listed by rule: the loss of each ligand, the scissions of small fragments, chosen transfers of H and of ligands, and the ways to volatile products. A step outside that list may be faster. A metal complex or silane that any of our cycles doses is taken only in the pose in which it lands, even where a step makes it on the face. Some have a form that is lower by 0.2 to about 2 eV, so such a step can be far too slow. The co-reactant by itself runs on all this cycle's steps, which depend on the precursor's ligands, so its own deposit, and whether growth counts as self-limited, can differ greatly between cycles on one face.", "rates": "Harmonic transition-state theory, on the adsorbates' own modes less a saddle's lowest, with those under 50 cm⁻¹ raised to that, and ideal gases with their full entropy. There's no tunnelling, and equivalent paths count once. Diffusion and a molecule's landing in its adsorbed state are assumed to have no barrier. An atom joins or leaves a solid, with no barrier, as a bare adatom. On a flat face a lone one usually lies well above the solid, so the last ligand may leave more easily at a real step or island. A metal atom can also do so with one of the face's O, as at a kink, and in a further run with one halogen. Either can give etching, which may or may not be real. Where DFT's layers of a compound film's own elements, or of Al or Zn, gather into islands, atoms also pass straight between those and the solids, which can speed etching as well as growth, though a step's values are a lone adatom's. Other atoms first have to leave theirs.", "simulation": "Our own mean-field rate equations, with 15 sites a nm² and nothing fitted to measurements, ran from the clean face for up to 100 cycles. Residues can go on building up for thousands, so even a growth that isn't marked as still changing may later fall, or stop. By-products never return, one with a metal, Si or B but no C or H leaves no faster than its vapour pressure in that functional allows (where it isn't also a reactant, and the calculated solids and 100 Pa of O2 can make it up; RPBE's is often many powers of ten above the others', and can give false etching), and the face keeps its structure. In a cycle, residues stay on top and block the face, and a solid that their chemical potentials favour is only noted. The precursor was also run by itself, on the steps that all its cycles on this face share, and once more with its metal's carbides, nitrides, oxides and phosphides free to grow and one atomic layer of the film within reach. Any carbon of its own can also become graphite, with no barrier, in a third such run, and in no other. In those three its own O, and its N except on a nitride, are crowded as its other fragments are. No other solid has a surface of its own, so the model can miss the growth of an oxide that ends a real window. The cycles ended sooner only where they repeated exactly, or were very slow to integrate. Any others are marked as still changing if their deposit varied by over 5% plus 0.005 atoms a nm² in the last 30, unless they swing. A swing's mean can depend on the time steps. The metal and each calculated compound of the film's two elements can grow, with no barrier to nucleation or to mixing, though a bare metal atom reaches a compound only through its pure solid, and one atomic layer of the earlier film can react in each cycle, or in the whole of a reactant's run by itself. Many windows rest on that depth. Bare foreign adatoms that are under 1e-20 a site name no solid, unless the face also holds islands of them, or bare carbon chains.", "crowding": "A fragment's binding weakens as in DFT's layers of it, or of one with the same two or more atoms other than H, and steeply beyond the densest, which a small cell can make too sharp for a large ligand. Any other, and NH3, is raised by the layer's spreading pressure times its van der Waals footprint, and if it's volatile by at most its binding. Any attraction in DFT's layers is left out, unless single atoms gather into islands. A gas with a calculated vapour pressure counts as volatile above 1e-4 Pa, a sharp switch that can itself start or stop the growth. Only this cycle's own layers lend their curves, so another cycle on this face may crowd the same fragment differently. A molecule that may lie on top of the layer takes almost no room, so one that evaporates slowly can pile up past a layer. A metal complex's saddle is raised as its reactants are, and any other by the mean of its two sides. There are no hydrogen bonds between unlike species, so NH3 and H2O are hindered too much. In 5678 of our rev-vdW-DF2 calculations of a fragment or a saddle in a layer of another, made after this rule was chosen, the mean rise was 0.52 eV, and 0.80 eV by this rule, whose mean error was 0.50 eV (77% of the rises' mean size). 40% of those layers were of O, CO, Cl or F, and 75% on pure metals. A full layer can jam, since a step's products need their whole size in it, which can give a false lack of growth. Growth can be very sensitive to those sizes: making one residue 7% smaller cut one cycle's a hundredfold, and giving fragments that differ only in H their own sizes, in place of one, moved some onsets by over 200 K, in several functionals alike. The model also assumes that H crowds only H, that bare metal atoms crowd only each other, that a co-reactant's own O, N, halogen, Si, B, Al or Zn species crowd only each other (but for O beside a halide or oxide precursor), and that all the rest crowd each other. In DFT's layers those groups do crowd each other. The assumption stands in for a real layer's defects and for reactions on top of it, so the groups' amounts can add up to more than a real face holds. One further run has a single group."}, "checks_against_measurements": ["This model missed our pass mark against published processes (70% of each outcome right, and temperatures within 50 K, better than guessing their median and 75% in order). So did an earlier version, whose cases guided its changes. It ran at its own doses, on flat faces, and is fitted to no case, but wasn't built blind to any. Growth counted, self-limited or not, at any temperature that the paper tried, unless one foreign solid stayed favoured. The figures are rev-vdW-DF2's. Its new cases are too few for a pass. Of 6 processes that grew the metal, it grew it in 3, but all of those are just old cases with one more dose. In 6 that grew an oxide or a nitride, it grew no metal, but nothing else either. For 7 precursors, its temperatures of decomposition were a mean 219 K from the published ones (42% of the absolute temperature; +162 K with its sign), or 120 K (23%; +40 K) if their carbon can become graphite, against 85 K for guessing their median. Many of the published ones are only upper bounds, and one is disputed. On the old cases, which are no test of the changes, it grew the metal in 19 of the 24 that did (RPBE in 4, and rev-vdW-DF2 in 2 if every adsorbate crowds every other), and wrongly in 3 of the 11 that didn't. It was off by 78 K (16%; +58 K) in 18 lowest reported temperatures of growth, against 47 K for guessing, and by 267 K (50%; +255 K) in 8 of decomposition, or 126 K (24%; +37 K) with graphite, against 86 K. Temperatures outside 50 to 650 °C count as those ends, and without graphite 9 of the 15 precursors didn't decompose below 650 °C. Most of the processes that grew the metal burn the ligands of Ru, Rh or Ir, and none confirms the model's growth from a chloride, or of a silicide or an aluminide.", "The model also missed our pass mark on published processes for Co, Cu, Ni, Pt, W and four nitrides, with no silicide or aluminide among them. They were listed beforehand, but the model was then changed after runs on closely related cycles, and a few weren't calculated. In rev-vdW-DF2 it grew the metal in 13 of 15 that did (7 if every adsorbate crowds every other, and 4 in RPBE), though two of those were only a Cu precursor's own decomposition. The count stayed at 13 until more of nitrogen's steps were added, which made it 14, but that came after these results had been seen, so the gain is no test. It grew the metal in just 2 of 12 more that had been set aside as poorer tests. It grew a conducting nitride in 2 of 10 that did, and only from 450 °C. Of 28 that gave an oxide, another nitride or nothing, it wrongly grew the conductor in 11 (4 with that crowding), and nothing in 14. With O₂ or O₃ as the only co-reactant, all 12 processes of Co, Cu, Ni and W really gave oxides, but it gave the metal in 7. It was off by a mean 122 K (23% of the absolute temperature; +89 K with its sign) in 11 lowest reported temperatures of growth, most of all on the nitrides, against 79 K for guessing their median. In 11 temperatures of decomposition, many only bounds and none on Cu or Ni, it was off by 264 K (51%; +264 K), or 135 K (26%; +84 K) with graphite, against 66 K. Those figures count as 650 °C the 2 that didn't grow below that, and the 7 that didn't decompose (1 with graphite).", "Against the tabulated enthalpies of 26 whole reactions of 12 precursors (halides, carbonyls and RuO₄), for each molecule of precursor, the mean absolute error was 1.57 eV (47% of the mean size) in rev-vdW-DF2, 1.59 (47%) in r²SCAN+rVV10, 1.94 (57%) in optB88-vdW and 1.76 (52%) in RPBE. Every one was too far uphill in every method, so the methods' spread doesn't show this error. VASP repeated three of them in all but RPBE, and was a further 0.05 to 0.36 eV uphill (2% to 13% of the error). In rev-vdW-DF2, 93 differences between them of over 0.3 eV (5.1 on average) were 15% off, and 95% had the right sign. So rev-vdW-DF2 missed our pass mark (0.5 eV and 15%). For 3 that burn two precursors' ligands, the mean absolute error was 5.53 eV (8.9% of the mean size) in rev-vdW-DF2, 4.46 (7.1%) in r²SCAN+rVV10, 5.67 (9.1%) in optB88-vdW and 4.88 (7.8%) in RPBE. So rev-vdW-DF2 missed our pass mark (the same).", "Against 15 barriers of small molecules on Ru, Rh, Ir and NiAl, derived from measurements (three are those of functionals that match molecular beams, one of them RPBE), the mean absolute error was 0.41 eV (46% of the mean size) in rev-vdW-DF2, 0.50 (55%) in r²SCAN+rVV10, 0.35 (39%) in optB88-vdW and 0.16 (18%) in RPBE. On average rev-vdW-DF2 put the 7 from the gas 0.56 eV (77%) too low, the 5 splittings on the surface 0.29 eV (31%) too low and the 3 recombinations 0.28 eV (22%) too high. In rev-vdW-DF2, 29 differences between them of over 0.2 eV (0.87 on average) were 58% off, and 86% had the right sign. So rev-vdW-DF2 missed our pass mark (0.2 eV and 25%, with differences under 50% off and 85% right in sign). RPBE met it. Trends between faces are barely tested. No measured case had a halogen, a precursor or a large ligand, or was on Mo or a silicide.", "Against 9 binding energies of H, O and small molecules on Ru, Rh and Ir, derived from measurements, the mean absolute error was 0.33 eV (29% of the mean size) in rev-vdW-DF2, 0.49 (43%) in r²SCAN+rVV10, 0.33 (29%) in optB88-vdW and 0.29 (25%) in RPBE. In rev-vdW-DF2, all of them were too strong. RPBE's error is mostly that of NH₃ and two alkanes, which it binds too weakly or not at all. In rev-vdW-DF2, 7 differences between them of over 0.2 eV (0.61 on average) were 25% off, and 100% had the right sign. So rev-vdW-DF2 missed our pass mark (0.2 eV and 25%, with differences under 50% off and 85% right in sign). Trends between faces are barely tested. No measured case had a halogen, a precursor or a large ligand, or was on Mo or a compound."], "this_network": {"fragments": 31, "steps": {"with a saddle": 39, "with an estimated top": 2, "dropped, since a fragment of theirs falls apart by itself": 2}, "layers": 6}, "how_steps_are_given": "Each functional's list is the reaction energy and the barrier (electronic, in eV), and log10 of the rate constant per second at 200, 300 and 400 °C. All are for the bare face, and count from reactants that lie apart, so crowding changes them. A rate is the constant times each reactant's coverage, and a landing's is for one site at its dose's pressure. The bonds and the prefactor are rev-vdW-DF2's, and the prefactor goes with the electronic barrier at 300 °C. The lists of fastest steps rank only scissions, chosen transfers and desorption, and not additions or most other reverse steps, which may be faster.", "cycle": {"simulation": "rev-vdW-DF2's at 225 °C", "outcome": "self-limited growth, off the film's composition", "its last cycle's balance for each Cu atom, to two figures, without traces but with side reactions, which an endless supply of gas can make huge": "AlI3(g) + 0.14 [CuCl]3(g) + 0.14 [CuCl]4(g) → Cu(s) + AlClI2(g) + 0.5 I2(g)", "doubt": "For its gases to leave at 225 °C, the model's crowding has to weaken their binding: I2's by at least 2.2 eV. On a real face they may stay, or react in another way.", "route": "One closed route along that cycle's net flows, for one unit of Cu. Others run beside it, so its net reaction needn't be the balance. On balance this route takes up no H2.", "net": {"reaction": "AlI3(g) + 1/4 [CuCl]4(g) → Cu(s) + AlClI2(g) + 1/2 I2(g)", "electronic energy, and free energy at 200, 300 and 400 °C with each gas at 1 bar, in eV": {"rev-vdW-DF2": [-0.21, -0.33, -0.35, -0.38], "r²SCAN+rVV10": [-0.26, -0.38, -0.41, -0.43], "optB88-vdW": [-0.19, -0.31, -0.33, -0.36], "RPBE": [0.05, -0.07, -0.1, -0.12]}, "agreement": "The functionals agree on the sign at 300 °C, where they differ by up to 0.31 eV, or 104% of its mean size.", "by_other_methods": {"about": "Enthalpy at 298 K, partly from measurement. The gases and the solid's free atoms are in each method, in Gaussians, with rev-vdW-DF2's vibrations. The atoms condense by their elements' measured enthalpies of sublimation (CRC Handbook, 2000), and a compound forms from its elements in rev-vdW-DF2. It has no spin–orbit coupling, whose lowering of a heavy atom would put deposition further downhill. No rate or simulation uses it. Against the tabulated enthalpies of 12 reductions of gaseous halides and oxides by H₂, the mean absolute error was 0.46 eV (20% of the mean size) in ωB97M-V, 0.55 (23%) in ωB97M(2) and 0.35 (15%) in CCSD(T). So ωB97M-V missed our pass mark (0.5 eV and 15%). On the 26 reactions by which the slabs' methods were checked, the mean absolute error was 0.72 eV (21% of the mean size) in ωB97M-V, 0.85 (25%) in ωB97M(2) and 0.32 (9.4%) in CCSD(T). On the 3 that burn ligands, the mean absolute error was 1.68 eV (2.7% of the mean size) in ωB97M-V, 1.68 (2.7%) in ωB97M(2) and 0.32 (2.1%) in CCSD(T) (on the 1 that gave a value). No scored case had Rh or Ir.", "enthalpy_at_25_°C_eV": {"CCSD(T)": 0.23, "ωB97M-V": 0.01, "ωB97M(2)": 0.25}}}, "doses": [{"dose": "[CuCl]3", "sum": "1/4 [CuCl]4(g) → Cu(s) + Cl*", "steps": [{"step": "[CuCl]4(g) → 4 CuCl*", "times": "1/4", "rev-vdW-DF2": [-6.27, 0.0, 3.5, 3.3, 3.1], "r²SCAN+rVV10": [-6.55, 0.0, 3.6, 3.4, 3.2], "optB88-vdW": [-6.44, 0.0, 3.5, 3.4, 3.1], "RPBE": [-4.56, 0.0, 3.3, 2.9, 2.6]}, {"step": "CuCl* → Cu* + Cl*", "rev-vdW-DF2": [0.21, 0.43, 8.0, 8.8, 9.3], "r²SCAN+rVV10": [0.41, 0.6, 6.1, 7.3, 8.0], "optB88-vdW": [0.14, 0.39, 8.4, 9.1, 9.6], "RPBE": [0.17, 0.48, 7.5, 8.4, 9.0], "bonds_at_the_saddle": "Cu–Cl 3.15 Å", "log10_prefactor": 12.6}, {"step": "Cu* → Cu(s)", "reaction_energy_eV": {"rev-vdW-DF2": -0.56, "r²SCAN+rVV10": -0.84, "optB88-vdW": -0.5, "RPBE": -0.47}}]}, {"dose": "AlI3", "sum": "AlI3(g) + Cl* → AlClI2(g) + 1/2 I2(g)", "steps": [{"step": "AlI3(g) → AlI3*", "rev-vdW-DF2": [-2.52, 0.0, 4.6, 4.6, 4.5], "r²SCAN+rVV10": [-2.61, 0.0, 4.4, 4.6, 4.5], "optB88-vdW": [-2.61, 0.0, 4.6, 4.6, 4.5], "RPBE": [-1.45, 0.0, 4.6, 4.6, 4.5]}, {"step": "AlI3* + Cl* → AlClI3*", "rev-vdW-DF2": [0.05, 0.06, 11.6, 11.7, 11.8], "r²SCAN+rVV10": [0.07, 0.1, 11.2, 11.3, 11.5], "optB88-vdW": [0.08, 0.08, 11.3, 11.5, 11.6], "RPBE": [0.31, 0.31, 8.9, 9.5, 9.9], "bonds_at_the_saddle": "Al–Cl 3.03 Å", "log10_prefactor": 12.2}, {"step": "AlClI3* → AlClI2* + I*", "rev-vdW-DF2": [-0.19, 0.01, 12.0, 12.0, 12.1], "r²SCAN+rVV10": [-0.2, 0.01, 12.1, 12.1, 12.1], "optB88-vdW": [-0.2, 0.0, 12.1, 12.1, 12.1], "RPBE": [-0.4, 0.0, 12.2, 12.2, 12.2], "bonds_at_the_saddle": "Al–I 3.43 Å", "log10_prefactor": 12.1}, {"step": "AlClI2* → AlClI2(g)", "rev-vdW-DF2": [2.44, 2.44, -7.9, -3.6, -0.6], "r²SCAN+rVV10": [2.53, 2.53, -8.9, -4.4, -1.3], "optB88-vdW": [2.52, 2.52, -8.8, -4.3, -1.2], "RPBE": [1.45, 1.45, 2.6, 5.1, 6.8], "log10_prefactor": 17.8}, {"step": "2 I* → I2(g)", "times": "1/2", "note": "No minimum was found for I2*, whose pieces stand for it.", "rev-vdW-DF2": [3.84, 3.84, -25.0, -18.0, -13.1], "r²SCAN+rVV10": [4.01, 4.01, -26.8, -19.5, -14.4], "optB88-vdW": [3.96, 3.96, -26.3, -19.1, -14.1], "RPBE": [3.15, 3.15, -17.7, -12.0, -8.0], "log10_prefactor": 15.8}]}]}, "competing_reactions": {"fastest_steps_of_each_reactant_and_ligand": {"CuCl*": [{"step": "AlI3* + CuCl* → AlClI3* + Cu*", "rev-vdW-DF2": [0.26, 0.33, 9.2, 9.8, 10.2], "r²SCAN+rVV10": [0.49, 0.49, 8.0, 8.9, 9.6], "optB88-vdW": [0.22, 0.35, 9.0, 9.7, 10.1], "RPBE": [0.48, 0.48, 8.0, 8.9, 9.5], "bonds_at_the_saddle": "Cu–Cl 3.15 Å, Al–Cl 3.69 Å", "log10_prefactor": 12.7}, {"step": "AlI2* + CuCl* → AlClI2* + Cu*", "rev-vdW-DF2": [0.15, 0.37, 8.6, 9.3, 9.8], "r²SCAN+rVV10": [0.3, 0.3, 9.3, 9.9, 10.3], "optB88-vdW": [0.08, 0.38, 8.5, 9.2, 9.7], "RPBE": [0.09, 0.34, 8.9, 9.6, 10.0], "bonds_at_the_saddle": "Cu–Cl 2.52 Å, Al–Cl 2.92 Å", "log10_prefactor": 12.5}, {"step": "CuCl* → Cu* + Cl*", "values": "as above"}, {"step": "CuCl* → CuCl(g)", "rev-vdW-DF2": [3.52, 3.52, -20.8, -14.4, -9.9], "r²SCAN+rVV10": [3.88, 3.88, -24.6, -17.5, -12.6], "optB88-vdW": [3.56, 3.56, -21.2, -14.7, -10.2], "RPBE": [2.84, 2.84, -13.5, -8.4, -4.8], "log10_prefactor": 16.6}], "AlI3*": [{"step": "AlI3* → AlI2* + I*", "rev-vdW-DF2": [-0.08, 0.15, 11.2, 11.5, 11.7], "r²SCAN+rVV10": [-0.01, 0.35, 9.0, 9.7, 10.1], "optB88-vdW": [-0.06, 0.13, 11.4, 11.6, 11.8], "RPBE": [0.0, 0.36, 9.0, 9.7, 10.1], "bonds_at_the_saddle": "Al–I 3.65 Å", "log10_prefactor": 12.8}, {"step": "AlI3* + CuCl* → AlClI3* + Cu*", "values": "as above"}, {"step": "AlI3* → AlI3(g)", "rev-vdW-DF2": [2.52, 2.52, -8.8, -4.3, -1.2], "r²SCAN+rVV10": [2.61, 2.61, -9.8, -5.2, -1.9], "optB88-vdW": [2.61, 2.61, -9.8, -5.1, -1.9], "RPBE": [1.45, 1.45, 2.6, 5.0, 6.8], "log10_prefactor": 17.8}], "H2*": [{"step": "H2* → H2(g)", "rev-vdW-DF2": [0.05, 0.05, 12.0, 12.0, 11.9], "r²SCAN+rVV10": [0.05, 0.05, 12.1, 12.0, 11.9], "optB88-vdW": [0.06, 0.06, 11.9, 11.9, 11.8], "RPBE": [-0.01, 0.0, 12.7, 12.5, 12.4], "log10_prefactor": 12.4}, {"step": "H2* → 2 H*", "rev-vdW-DF2": [-0.36, 0.49, 6.2, 6.9, 7.3], "r²SCAN+rVV10": [-0.34, 0.64, 4.6, 5.6, 6.2], "optB88-vdW": [-0.46, 0.47, 6.5, 7.1, 7.5], "RPBE": [-0.26, 0.63, 4.7, 5.7, 6.3], "bonds_at_the_saddle": "H–H 0.97 Å", "log10_prefactor": 11.2}, {"step": "H2* + Cl* → HCl* + H*", "rev-vdW-DF2": [1.3, -7.7, -4.5, -2.2], "r²SCAN+rVV10": [1.35, 1.82, -8.0, -4.7, -2.4], "optB88-vdW": [1.35, 1.88, -8.7, -5.3, -2.9], "RPBE": [1.4, 1.81, -8.0, -4.6, -2.3], "bonds_at_the_saddle": "H–H 3.10 Å, H–Cl 1.30 Å", "log10_prefactor": 11.3}]}, "the_precursor_alone": {"about": "One dose and purge of the precursor on the clean face at 400 °C, in rev-vdW-DF2's simulation.", "gases_given_off_less_taken_up_per_nm2": {"AlCl3(g)": 7.5, "[CuCl]3(g)": -7.1, "[CuCl]4(g)": -2.9, "CuCl(g)": -0.085}, "left_on_each_nm2": {"Cl*": 10, "Cu*": 8.2}, "one_of_its_routes": "[CuCl]3(g) → 3 Cu(s) + 3 Cl*", "steps": [{"step": "[CuCl]3(g) → 3 CuCl*", "rev-vdW-DF2": [-5.01, 0.0, 2.9, 3.3, 3.4], "r²SCAN+rVV10": [-5.26, 0.0, 2.6, 3.0, 3.3], "optB88-vdW": [-5.15, 0.0, 2.8, 3.2, 3.4], "RPBE": [-3.66, 0.0, 3.4, 3.5, 3.5]}, {"step": "CuCl* → Cu* + Cl*", "times": "3", "values": "as above"}, {"step": "Cu* → Cu(s)", "times": "3", "values": "as above"}]}, "by_thermodynamics": {"about": "Each reactant's most favourable overall reaction by itself or with the film, whatever its rate, among the calculated solids and this network's gases, by rev-vdW-DF2's free energy at 300 °C.", "[CuCl]3": {"reaction": "28/5 CuAl(s) + [CuCl]4(g) → 16/15 Cu9Al4(s) + 4/3 AlCl3(s)", "electronic energy, and free energy at 200, 300 and 400 °C with each gas at 1 bar, in eV": {"rev-vdW-DF2": [-6.67, -5.39, -5.14, -4.9], "r²SCAN+rVV10": [-7.5, -6.22, -5.97, -5.73], "optB88-vdW": [-6.84, -5.56, -5.31, -5.07], "RPBE": [-4.22, -2.94, -2.69, -2.45]}, "agreement": "The functionals agree on the sign at 300 °C, where they differ by up to 3.28 eV, or 69% of its mean size."}, "AlI3": "none", "H2": "none"}, "decomposition_in_the_gas": {"method": "Single points in Gaussian bases in our DFT code, on PBE0-D3(BJ) structures, for the single steps that a search with the learned potential OrbMol-v2 found likeliest. Saddles have transition-state theory's rates, and bonds that break without one a ceiling, from rejoining at every collision. The rates are for 10 Pa of the vapour in 100 Pa of N2, and are forward ones alone, so less is lost where the products rejoin. Surfaces, chains and routes of several steps aren't counted, and can be far faster. Against 5 measured rates of silanes' and aluminium alkyls' eliminations at high pressure, the rates were off by a mean factor of 18.1 in ωB97M-V, 19.8 in PBE0-D3(BJ) and 86.0 in r²SCAN-D4. As free-energy barriers, in ωB97M-V, 8 differences between them of over 0.2 eV (0.68 on average) were 29% off, and 100% had the right sign. So ωB97M-V missed our pass mark (tenfold, with differences under 50% off and 85% right in sign). No transition metal's rate was checked, nor the slowing at low pressure. These rates aren't in the simulation.", "[CuCl]3": {"fastest_at_400_°C": "CuCl → Cu + Cl", "doubts": ["These are the rates of the route through single CuCl alone, and neither the vapour's rate nor a ceiling on it: at 300 °C it's mostly oligomers, which may decompose far faster by themselves."], "log10 of the calculated channels' forward rate per second at 200, 300 and 400 °C": {"ωB97M-V": [-45.8, -35.2, -27.9], "PBE0-D3(BJ)": [-34.2, -27.0], "r²SCAN-D4": [-48.6, -37.5, -29.8], "ωB97M(2)": [-47.5, -36.6, -29.0]}, "notes_on_the_results": {"doubts": ["The splitting of Cu2Cl2 or Cu3Cl3 or Cu4Cl4 isn't counted as decomposition. In ωB97M-V, under 0.1% of the formula units in 10 Pa are single CuCl at 100 °C, and under 0.1% at 400 °C. The total lacks their reactions with each other, and the oligomers' own channels."]}}, "AlI3": {"fastest_at_400_°C": "AlI3 → AlI2 + I", "log10 of a ceiling on the calculated channels' forward rate per second at 200, 300 and 400 °C": {"ωB97M-V": [-21.0, -15.3, -11.3], "PBE0-D3(BJ)": [-20.9, -15.2, -11.2], "r²SCAN-D4": [-20.4, -14.8, -10.9], "ωB97M(2)": [-22.0, -16.1, -12.0], "CCSD(T)": [-21.9, -16.1, -12.0]}, "notes_on_the_results": {"doubts": ["The splitting of Al2I6 isn't counted as decomposition. In ωB97M-V, 14.1% of the formula units in 10 Pa are single AlI3 at 100 °C, and 100% at 400 °C. The total lacks their reactions with each other, and the oligomers' own channels."]}}, "H2": {"fastest_at_400_°C": "H2 → 2 H", "log10 of a ceiling on the calculated channels' forward rate per second at 200, 300 and 400 °C": {"ωB97M-V": [-39.8, -31.6, -25.8], "PBE0-D3(BJ)": [-38.0, -30.1, -24.5], "r²SCAN-D4": [-39.4, -31.3, -25.6], "ωB97M(2)": [-39.8, -31.6, -25.8], "CCSD(T)": [-40.2, -31.9, -26.1]}}}}, "simulated_growth": {"about": "Simulated every 25 °C. Growth is the metal's atoms a nm² in the last cycle, and counts from 0.15. It's unlimited, as in chemical vapour deposition, if it's over 30 or if a dose of the precursor by itself still deposits over a quarter as much after 200 to 1,900 s of it, on the shared steps, which lack any traps or routes that this cycle's add. That deposit may then still be changing, by tenfold or more. What one reactant deposits otherwise is named at about that share, and etching is a net loss of the metal. Such rates assume an endless supply of gas. Self-limited growth needn't be saturated, since the cycle may clear the residues that stop a reactant by itself. A window is where growth is self-limited, the metal's share of the deposit is within 9 at.% of the film's, the precursor doesn't go on depositing with its residues, and no foreign solid is named. One is named only if it's favoured at the end of every dose (in unlimited growth, of the precursor's), among the elements and the incomplete set of compounds, nearly all binary, that were calculated. The face also has to hold over one atom a nm² of each of its foreign elements, even if only in whole ligands, so a solid may be favoured within a window too. Of several, the one that gains most for each of its atoms is named, though another may be more stable. Where the cycles swing, and no solid passes that test in all of them, one that passes it in over half of them is named. All four functionals put every checked deposition from a halide, a carbonyl or RuO4 too far uphill, by about half of its enthalpy's mean size, so a lack of growth, or etching, may be false even where they agree.", "doubt": "For this halide the functionals may err downhill. rev-vdW-DF2's enthalpy of 1/4 [CuCl]4(g) → Cu(s) + 1/2 Cl2(g) at 25 °C is 0.72 eV, 28% under ωB97M-V's 1.00 (which uses the metal's measured sublimation), and optB88-vdW's is near it. So their growth, above all by the precursor alone, may be false or begin too cold. Any metal from the precursor by itself grows at this compound face's rates, though it would soon cover the face, so such growth may be false. In rev-vdW-DF2 CuCl's dose is over 10,000 times its vapour pressure at 50 °C, so it would probably just condense there. The model doesn't let it, so any growth there may be false. At 375 to 400 °C in RPBE the cycles don't settle, but swing, and their mean is given. Such swings need the model's uniform layer, and may not be real. Up to 400 °C the film is etched as CuI in only some functionals (375 to 400 °C in RPBE), so that may be their error. At 375 °C that gas's vapour pressure is about 1e-5 Pa in rev-vdW-DF2, 1e-8 Pa in r²SCAN+rVV10, 1e-5 Pa in optB88-vdW and 1e2 Pa in RPBE. Near or below the simulated amounts of Cl*, DFT's layers rebuild the face or react, so their saturation is unsure, and a real face may go on reacting.", "rev-vdW-DF2": {"outcomes": {"50 to 525 °C": "self-limited growth, off the film's composition", "550 °C": "unlimited growth, off the film's composition", "575 °C": "etching", "600 to 650 °C": "etching; a dose converts or removes nearly all of the main solid within reach, so the amounts may depend on that assumed depth"}, "°C": [100, 150, 200, 250, 300, 350, 400], "Cu in a cycle": [2.6, 6.4, 7.5, 8.8, 9.8, 10, 10], "Al in a cycle": [0, 0, 0, 0, 0, 0, 0], "Cu from the precursor alone": [0, 0, 0, 0, 0, 0, 0.012], "where_the_layer_swings_from_cycle_to_cycle_so_that_the_last_ones'_mean_is_given": "575 to 600 °C"}, "r²SCAN+rVV10": {"outcomes": {"50 °C": "no growth of CuAl, with solid AlCl3 favoured", "75 °C": "no growth of CuAl, with solid CuI favoured", "100 to 525 °C": "self-limited growth, off the film's composition", "550 to 625 °C": "self-limited growth, off the film's composition; a dose converts or removes nearly all of the main solid within reach, so the amounts may depend on that assumed depth", "650 °C": "unlimited growth, off the film's composition; a dose converts or removes nearly all of the main solid within reach, so the amounts may depend on that assumed depth"}, "°C": [100, 150, 200, 250, 300, 350, 400], "Cu in a cycle": [0.96, 2.6, 6.3, 7.9, 9.2, 10, 11], "Al in a cycle": [0, 0, 0, 0, 0, 0, 0], "Cu from the precursor alone": [0.024, 0, 0, 0, 0, 0, 0], "at_75_°C_where_the_cycles_give_no_growth": {"left_on_each_nm2": {"Cl*": 10, "I*": 7.3, "Cu*": 1.2, "H*": 0.15}, "most_limiting_step": "2 I* → I2(g), in the dose and purge of AlI3. Its barrier on the bare face is 4.01 eV. Made ten times faster both ways, it raises the growth a few cycles later from 0.14 to 0.53, the most of 5 tried that pile up no residue. Over the last 20 of 200 more cycles the mean growth is 0.53 with that haste, and 0.13 without."}}, "optB88-vdW": {"outcomes": {"50 °C": "no growth of CuAl, with solid CuI favoured", "75 to 525 °C": "self-limited growth, off the film's composition", "550 °C": "unlimited growth, off the film's composition", "575 °C": "etching", "600 to 650 °C": "etching; a dose converts or removes nearly all of the main solid within reach, so the amounts may depend on that assumed depth"}, "°C": [100, 150, 200, 250, 300, 350, 400], "Cu in a cycle": [2.5, 5.1, 6.9, 8.1, 9.4, 10, 10], "Al in a cycle": [0, 0, 0, 0, 0, 0, 0], "Cu from the precursor alone": [0, 0, 0, 0, 0, 0, 0], "earlier_cycles_that_did_grow_where_the_last_doesn't,_if_ten_or_more": {"50 °C": 11}, "at_50_°C_where_the_cycles_give_no_growth": {"left_on_each_nm2": {"Cl*": 10, "Cu*": 8.1, "I*": 7.3, "H*": 0.69}, "most_limiting_step": "2 I* → I2(g), in the dose and purge of AlI3. Its barrier on the bare face is 3.96 eV. Made ten times faster both ways, it raises the growth a few cycles later from 0.14 to 0.49, the most of 4 tried that pile up no residue. Over the last 20 of 200 more cycles the mean growth is 0.49 with that haste, and 0.14 without."}}, "RPBE": {"outcomes": {"50 to 350 °C": "self-limited growth, off the film's composition", "375 to 400 °C": "etching", "425 to 650 °C": "etching; a dose converts or removes nearly all of the main solid within reach, so the amounts may depend on that assumed depth"}, "°C": [100, 150, 200, 250, 300, 350, 400], "Cu in a cycle": [4.0, 3.4, 3.3, 3.4, 2.8, 1.3, -2.3], "Al in a cycle": [0, 0, 0, 0, 0, 0, -2.3], "Cu from the precursor alone": [0, 0, 0, 0, 0, 0, 0], "where_the_layer_swings_from_cycle_to_cycle_so_that_the_last_ones'_mean_is_given": "375 to 400 °C"}, "rev-vdW-DF2, if every adsorbate crowds every other": {"50 °C": "no growth of CuAl, with solid AlCl3 favoured", "75 to 400 °C": "no growth of CuAl", "425 to 525 °C": "self-limited growth, off the film's composition", "550 °C": "unlimited growth, off the film's composition", "575 °C": "etching", "600 to 650 °C": "etching; a dose converts or removes nearly all of the main solid within reach, so the amounts may depend on that assumed depth"}, "rev-vdW-DF2, if a metal atom can join or leave the film with one halogen, as at a kink": {"50 to 525 °C": "self-limited growth, off the film's composition", "550 °C": "unlimited growth, off the film's composition", "575 °C": "etching", "600 to 650 °C": "etching; a dose converts or removes nearly all of the main solid within reach, so the amounts may depend on that assumed depth"}}, "one_simulated_cycle": {"about": "Cycle 4 of rev-vdW-DF2's simulation at 225 °C, on each nm². Only the largest amounts are given.", "doses": [{"dose": "[CuCl]3", "gases_given_off_less_taken_up": {"[CuCl]3(g)": -1.1, "[CuCl]4(g)": -1.1}, "left_after_its_purge": {"Cl*": 10, "Cu*": 8.1, "I*": 5.7}, "change_in_solids": {"Cu(s)": 8.0}}, {"dose": "AlI3", "gases_given_off_less_taken_up": {"AlClI2(g)": 8.0, "AlI3(g)": -8.0, "I2(g)": 4.0}, "left_after_its_purge": {"Cu*": 8.1, "I*": 5.7, "Cl*": 2.5}, "change_in_solids": {}}, {"dose": "H2", "gases_given_off_less_taken_up": {}, "left_after_its_purge": {"Cu*": 8.1, "I*": 5.7, "Cl*": 2.5}, "change_in_solids": {}}]}, "simulated_window_up_to_400_°C": {"rev-vdW-DF2": "none", "r²SCAN+rVV10": "none", "optB88-vdW": "none", "RPBE": "none", "agreement": "No functional has one.", "rev-vdW-DF2, if every adsorbate crowds every other": "none", "rev-vdW-DF2, if a metal atom can join or leave the film with one halogen, as at a kink": "none", "self-limited growth, without the window's other conditions": {"rev-vdW-DF2": "50 to 400 °C", "r²SCAN+rVV10": "100 to 400 °C", "optB88-vdW": "75 to 400 °C", "RPBE": "50 to 350 °C"}}}